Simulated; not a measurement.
{"formula": "HfTi5In2", "space_group": "I4/mmm", "property": "electric field gradients and quadrupole couplings", "method": {"name": "r²SCAN", "program": "dft", "known_error": "In our tests on 74 crystals, none a known magnet or with a U, 83 quadrupole couplings lay typically 10% from the measured ones, but small ones can be far off, and in four salts with nearly degenerate d orbitals Fe's Mössbauer splittings were mostly 1.6 to 3 times too large."}, "notes": ["The gradients are for atoms at rest. Vzz is the tensor's principal value of largest size. A coupling is the size of eQVzz/h, for the isotope's tabulated quadrupole moment Q (Stone, IAEA, INDC(NDS)-0833, 2021). A site's number counts its element's sites in the structure's order.", "Spin–orbit coupling is left out, which can move the gradients at and beside Hf and In. In our tests it moved some heavy elements' by next to nothing, and Bi's in Bi₂Se₃ by over half.", "The gradients are those of the magnetic state, whose order, uneven filling of the orbitals or slight distortion can give a site a gradient or an asymmetry that the structure's symmetry forbids. Where it makes a site's atoms differ, the largest is given. An NQR line leaves out the hyperfine field of that order, which would split it.", "The remaining notes are on the crystal's structure and ground state.", "r²SCAN can give a metal moments that are too large, or that the real one lacks, and can choose the wrong order."], "caution": "Some of these results are doubtful; see the notes after them.", "values": {"sites": {"Hf": {"Vzz_1e21_V_per_m2": 23.7, "asymmetry": 0.0, "isotope": "177Hf", "quadrupole_coupling_size_MHz": 1931, "highest_NQR_line_MHz": 414}, "Ti1": {"Vzz_1e21_V_per_m2": 4.83, "asymmetry": 0.0, "isotope": "49Ti", "quadrupole_coupling_size_MHz": 28.8, "highest_NQR_line_MHz": 6.18}, "Ti2": {"Vzz_1e21_V_per_m2": 0.31, "asymmetry": 0.78, "isotope": "49Ti", "quadrupole_coupling_size_MHz": 1.85, "highest_NQR_line_MHz": 0.372}, "In": {"Vzz_1e21_V_per_m2": -8.16, "asymmetry": 0.0, "Vzz_axis": "along c", "isotope": "115In", "quadrupole_coupling_size_MHz": 152, "highest_NQR_line_MHz": 25.4}}}, "structure": {"cell": {"a": 4.771, "c": 13.3}, "sites": [["Hf", "2a", 0, 0, 0], ["Ti", "2b", 0, 0, 0.5], ["Ti", "8g", 0, 0.5, 0.1208], ["In", "4e", 0, 0, 0.2501]], "relaxed_in": "r²SCAN", "starting_structure": "a calculated one from the Alexandria database"}, "ground_state": {"method": "r²SCAN", "program": "dft", "energy_above_hull_meV_per_atom": 79, "magnetic_order": "antiferromagnetic", "kind_of_order_is_decided_in_this_method": false}, "notes_on_the_results": {"notes": ["By Löwdin's projections, In's p orbital along the axis of Vzz holds 1.00 electrons, and the two across it 0.85 each on average. These counts move charge from anions to cations, so they compare only between sites with like neighbours, and to about 0.03 electron. In our tests an imbalance of under 0.2 electron followed the gradient poorly.", "At Hf, Ti1 and Ti2, a coarser mesh of k-points may change the gradient by up to a quarter, or by 0.04 × 10²¹ V/m² where it is small.", "The remaining notes are on the crystal's structure and ground state.", "The magnetic order is undecided, since the lowest states are too close to rank with confidence."]}, "run_times": {"this_property": ["r²SCAN single point with electric field gradients, 2 runs (32 atoms, spin-polarised): 2.5 min (100 k-points) and 4.2 min (192 k-points) on 16 vCPUs (Intel Xeon).", "r²SCAN single point (32 atoms, 144 k-points, spin-polarised): 2.1 min on 16 vCPUs (AMD EPYC).", "Together these used 2.4 vCPU-hours."]}}